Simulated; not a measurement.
{"fragment": "Al(N(CH3)2)Cl", "formula": "AlC2H6NCl", "face": "γ-TiAl(110)", "about": "Part of a network of reactions for the thermal atomic layer deposition of TiAl on itself. The slab was cut from the crystal at rev-vdW-DF2's lattice (a = 2.808, c = 4.064 Å), and is 8.4 Å thick, with its lowest 57% of atoms held and Al outermost. Its indices are those of the usual four-atom cell, whose a is √2 times that one. In rev-vdW-DF2 it had the lowest surface energy, by only 1 to 3%, of 8 endings of 5 low-index faces that aren't polar, each in its smallest cell, at chemical potentials midway between those of the film's equilibria with its two neighbouring solids. In rev-vdW-DF2's tests of this slab with Cl, CO and an adatom, a finer k-mesh than the energies' moved an energy of adsorption by up to 0.02 eV (1.3%), a wider cell (where the site was the same) by 0.02 eV (1.4%), and more held layers by 0.09 eV (6.0%), where the percentages are of those energies' mean size. The film is taken to be this form of the crystal, though it may grow in another, or be amorphous. The clean slab has no moment in rev-vdW-DF2, but r²SCAN+rVV10 has a magnetic state that is 5 meV an atom lower, which isn't used.", "method": "Plane-wave PAW DFT. rev-vdW-DF2 made the structures and vibrations, from starts that learned potentials proposed, and r²SCAN+rVV10, optB88-vdW and RPBE are single points on those structures. optB88-vdW is close kin to rev-vdW-DF2, so their agreement shows little, and RPBE has no dispersion, so it binds large fragments too weakly. A star marks what is adsorbed. Each fragment is alone in its cell on a clean face, where a film that grows is crowded and rough. Energies are electronic, with no zero-point energy unless they say so. The slab is Al48Ti36, with its lowest 48 atoms held, in a cell of 1.37 nm² by 27.5 Å, with a dipole correction. Its k-mesh is 2×2 shifted for structures and 3×3 for energies, which are extrapolated from a Gaussian smearing of 0.2 eV. Each energy had a search for lower electronic states. rev-vdW-DF2's also tested for a magnet, and the other methods have spin only where it found one. Free molecules and solids were relaxed in rev-vdW-DF2 too, in cells and meshes of their own, and each method has one cutoff for them and the slab. Atoms count as bonded within 1.22 times the sum of their covalent radii plus 0.1 Å, and hollows of different stacking aren't told apart. Wavenumbers are with the slab held still, so by the reduced mass the stretch of a bond to one of its atoms is too low, by up to about half where that atom is much the lighter.", "search": "The learned potential PET-MAD relaxed 112 starts, which were made by docking it at random sites. It then tried 96 changes to the lowest. Another learned potential relaxed 144 more starts. DFT relaxed 3 of the proposed structures.", "known_errors": ["Against 9 binding energies of H, O and small molecules on Ru, Rh and Ir, derived from measurements, the mean absolute error was 0.33 eV (29% of the mean size) in rev-vdW-DF2, 0.49 (43%) in r²SCAN+rVV10, 0.33 (29%) in optB88-vdW and 0.29 (25%) in RPBE. In rev-vdW-DF2, all of them were too strong. RPBE's error is mostly that of NH₃ and two alkanes, which it binds too weakly or not at all. In rev-vdW-DF2, 7 differences between them of over 0.2 eV (0.61 on average) were 25% off, and 100% had the right sign. So rev-vdW-DF2 missed our pass mark (0.2 eV and 25%, with differences under 50% off and 85% right in sign). Trends between faces are barely tested. No measured case had a halogen, a precursor or a large ligand, or was on Mo or a compound.", "In all 26 whole reactions that were checked against tabulated enthalpies (of metal halides, carbonyls and RuO₄), all four methods put the way from the gaseous precursor to the film too far uphill, by a mean 1.6 to 1.9 eV a molecule (47% to 57% of the mean size). Their spread doesn't show this error, and how it's shared among the steps is unknown.", "A random 75 early fragments were searched again, about three times as hard and from another seed. In rev-vdW-DF2 that found a state over 0.1 eV lower (3% of a mean formation energy) in 6 of them, by at most 0.8 eV. The larger ones among them had had about 50 to 65 starts on PET-MAD, where later ones have 112."], "first_starts_that_became_something_else_on_PET-MAD": {"Al(N(CH3)2)* + Cl*": 3}, "formation_energy_eV": {"reaction": "Al(solid) + 2 CH4(g) + NH3(g) + HCl(g) → Al(N(CH3)2)Cl* + 3 H2(g)", "rev-vdW-DF2": -1.44, "r²SCAN+rVV10": -1.37, "optB88-vdW": -1.66, "RPBE": -0.14, "range": "1.52 eV, 132% of their mean size (0.29 eV without RPBE)", "signs": "agree"}, "in_rev-vdW-DF2": {"bonded": "Al to 4 Al and 1 Ti; N to 1 Al", "bonds_to_the_slab_Å": {"Al1–Ti(s)": [2.62], "Al1–Al(s)": [2.74, 2.84, 2.9, 2.97], "N6–Al(s)": [2.02]}, "own_bonds_Å": {"Al1–N6": 1.97, "C2–N6": 1.48, "N6–C7": 1.48, "Al1–Cl11": 2.17}, "bader_charge_e": -0.67, "bader_charges_e": {"Al1": 1.06, "C2": 0.29, "N6": -1.51, "C7": 0.28, "Cl11": -0.83}, "work_function_eV": {"clean": 4.29, "with_it": 4.24}, "d_band_centre_of_the_bonded_atoms_when_clean_eV": 1.13, "largest_move_of_a_slab_atom_Å": 0.24, "structure_Å": "Al1 0.00 0.00 1.33; C2 -2.39 0.42 2.96; H3 -1.91 0.11 3.90; H4 -2.79 -0.47 2.46; H5 -3.25 1.08 3.20; N6 -1.43 1.13 2.09; C7 -0.93 2.32 2.80; H8 -1.75 3.02 3.03; H9 -0.46 2.02 3.76; H10 -0.18 2.85 2.19; Cl11 1.00 -0.86 3.07; Ti(s) 0.09 -0.05 -1.29; Al(s) -1.99 -1.48 -0.06; Al(s) 2.22 -1.45 -0.01; Al(s) -2.06 1.40 0.19; Al(s) 2.19 1.35 0.00"}, "run_times": ["a search for a fragment's poses with the learned potential PET-MAD (95 atoms): 745 s on 16 vCPUs (AMD EPYC).", "relaxations with a learned potential, and not DFT (95 atoms): 26 s on one shared H100.", "rev-vdW-DF2 relaxation of a slab, 4 runs (84 to 95 atoms): 24 to 135 s each on 16 vCPUs (AMD EPYC).", "rev-vdW-DF2 single point on a slab, with a search for lower electronic states, 3 runs (84 to 95 atoms): 22 to 315 s each on 16 vCPUs (AMD EPYC).", "r²SCAN+rVV10 single point on a slab, with a search for lower electronic states, 2 runs (84 to 95 atoms): 122 to 175 s each on 16 vCPUs (AMD EPYC).", "optB88-vdW single point on a slab, with a search for lower electronic states, 2 runs (84 to 95 atoms): 37 to 39 s each on 16 vCPUs (AMD EPYC).", "RPBE single point on a slab, with a search for lower electronic states, 2 runs (84 to 95 atoms): 27 to 48 s each on 16 vCPUs (AMD EPYC).", "rev-vdW-DF2 force constants of an adsorbate by finite differences in the DFT code, 2 runs (95 atoms): 480 to 1,170 s each on 16 vCPUs (AMD EPYC, Intel Xeon)."]}